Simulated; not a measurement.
{"formula": "In2GeSe", "space_group": "I-42d", "property": "point defect", "of": {"defect": "Se vacancy"}, "method": {"name": "r²SCAN+rVV10 supercell at one k-point, searched from several starting structures in PBEsol, corrected for its size, and set against HSE06's band edges", "program": "VASP 6.6.1, with our DFT code for the band edges and the permittivity, and pydefect 0.10.1 for the correction", "known_error": "Seven anion vacancies' levels were 0.6 eV from measured ones on average; formation energies were 0.5 eV off for Schottky and Frenkel pairs, nearly all in halides, and a like calculation of neutral oxygen vacancies was 0.8 eV off."}, "caution": "Some of these results are doubtful; see the notes after them.", "values": {"host_band_gap_eV": 0.49, "stable_charges": [2, 0], "transition_levels": [{"charges": "+2/0", "above_valence_band_eV": 0.22, "below_conduction_band_eV": 0.27}], "formation_energy_with_fermi_level_at_valence_band_top_eV": {"+2": 1.08, "0": 1.52, "-1": 2.59, "-2": 3.09}, "formation_energy_with_fermi_level_in_mid_gap_eV": 1.52, "growth_for_these_energies": {"favours_the_defect": "most", "chemical_potentials_from_elements_at_0_K_eV": {"Se": -1.31}, "in_equilibrium_with": ["the phases into which the crystal would decompose, in its place", "elemental In", "solid InSe from the Materials Project"]}}, "structure": {"cell": {"a": 6.122, "c": 12.458}, "sites": [["In", "8d", 0.2283, 0.25, 0.125], ["Ge", "4a", 0, 0, 0], ["Se", "4b", 0, 0, 0.5]], "relaxed_in": "r²SCAN+rVV10", "starting_structure": "a calculated one from the Alexandria database"}, "ground_state": {"method": "r²SCAN+rVV10", "program": "our DFT code", "energy_above_hull_meV_per_atom": 15, "magnetic_order": "none"}, "notes_on_the_results": {"notes": ["Charges from +2 to −4 were calculated, in a supercell of 48 atoms whose images lie 11.5 Å apart. There, at one mean-value k-point, away from Γ, VASP relaxed 20 defect structures with PBEsol, and then, with r²SCAN+rVV10, the best at each charge that the defect held. A relaxation stops, often at its first step in the second functional, once it is predicted to gain under 4 meV more in the first or 8 meV in the second, and that gain is counted. One that runs out of steps may have up to 50 meV left. The size correction (after Kumagai and Oba) uses a static permittivity of 15.5 to 17.1 by axis, from our DFT code's perturbation theory with r²SCAN. That functional gives this crystal a direct gap of only 0.24 eV, so the permittivity is a rough one, from a coarse k-mesh that avoids the points of high symmetry.", "Aligned by the mean electrostatic potential, HSE06's valence-band top lies 0.12 eV below r²SCAN+rVV10's, and its conduction-band bottom 0.15 eV above r²SCAN+rVV10's, whose gap is 0.21 eV with the supercell's settings. Unless it is said below, a deep level stays put while those edges move, so its depth changes by that edge's shift.", "The level (+2/0) takes more than one electron at once (negative U), and there the charge +1 lies 0.25 eV higher by a hydrogen-like estimate.", "At a charge of +2, its 4 nearest In (at first 2.74 Å away) move about 0.4 Å outwards. At a charge of 0, its 4 nearest In (at first 2.74 Å away) move by up to 0.3 Å outwards and 0.7 Å inwards.", "At a charge of −2 it or the atoms near it can rearrange, but the best such structure that was found misses being stable by 0.59 eV where it comes nearest: its 4 nearest In (at first 2.74 Å away) move about 0.55 Å inwards.", "These energies put the crystal 15 meV per atom above its competing phases of other formulas, which is within the functional's error, so it is taken as level with them, which narrows the chemical potentials' range or fixes them.", "That near the valence-band top, and at so high a charge, (+2/0) may not lie in the gap at all, given the error of the correction for the cell's size.", "These numbers aren't settled, and are only for information. With the Fermi level at the valence-band top, the formation energy came out at 6.31 eV at a charge of −4.", "With the Fermi level at the valence-band top, the formation energy is 4.87 eV at a charge of −3. By these runs that charge is never stable, and in a larger cell the defect may not keep it.", "At a charge of −1, where it isn't stable, the last carriers may be the band's own, which only so small a cell holds near the defect.", "The remaining notes are on the crystal's structure and ground state.", "In r²SCAN+rVV10, a gap as narrow as this crystal's is often half the real one, or less."]}, "run_times": {"this_property": ["Our DFT code, r²SCAN single point, 2 runs (8 atoms): 6 s (36 k-points) and 12 s (200 k-points) on 4 vCPUs (AMD EPYC).", "Our DFT code, r²SCAN single point with band energies, 4 runs (8 atoms): from 7 s (75 k-points, bands at 4 k-points) to 19 s (5×5×5 k-mesh, bands at 70 k-points) on 4 vCPUs, summing to 47 s.", "Our DFT code, HSE06 single point with band energies, 2 runs (8 atoms, 75 k-points): 56 s (bands at 1 k-point) and 68 s (bands at 3 k-points) on 16 vCPUs (AMD EPYC).", "Our DFT code, r²SCAN DFPT permittivity and Born charges with their ground state (8 atoms, 32 k-points): 7.5 min on 4 vCPUs (Intel Xeon 6975P-C).", "Our DFT code, r²SCAN DFPT Γ-point phonons with their ground state (8 atoms, 32 k-points): 12 min on 4 vCPUs (Intel Xeon 6975P-C).", "pydefect, finite-size charge corrections, 24 runs: 2 to 3 s each on 4 vCPUs (AMD EPYC), summing to 55 s.", "Its runs, timed or not, include those on the perfect crystal, and any on an element, but not those behind its hull of competing phases."]}}